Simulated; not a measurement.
{"formula": "Rb3YPu2Se6", "space_group": "C2/m", "property": "band gap", "method": {"name": "HSE06, without phonons or spin–orbit coupling", "program": "dft", "known_error": "We have no test on such magnets, and in our tests on four magnetic dioxides of actinides HSE06 missed the measured gap by 0.3 eV on average."}, "notes": ["Whether the gap is direct is judged in the zone of the magnetic cell, which is 4 times as large as the crystal's primitive cell and folds its bands.", "HSE06 with spin–orbit coupling isn't set up here for magnets.", "Spin–orbit coupling, which is left out, splits a partly filled f shell, and may change this gap markedly.", "The remaining notes are on the crystal's structure and ground state.", "A partly filled 5f shell has several states in r²SCAN, and a calculation can end in one that is up to 0.1 eV per atom above the lowest, with another gap and another ranking of the magnetic orders.", "r²SCAN puts the filled 5f levels of plutonium too high and the empty ones too low, so the real gap may be much wider than r²SCAN's.", "r²SCAN+rVV10 can choose the wrong magnetic order, or give one to a crystal that really has none."], "caution": "The crystal's structure or ground state is in some doubt; see the notes after the results.", "values": {"band_gap_eV": 2.51, "gap_type": "indirect", "least_direct_gap_eV": 2.58, "band_gap_with_spin_orbit_eV": null}, "structure": {"cell": {"a": 7.417, "b": 12.853, "c": 8.24, "beta": 107.42}, "sites": [["Rb", "2a", 0, 0, 0], ["Rb", "4g", 0, 0.3323, 0], ["Y", "2d", 0, 0.5, 0.5], ["Pu", "4h", 0, 0.1666, 0.5], ["Se", "4i", 0.2383, 0, 0.6989], ["Se", "8j", 0.2303, 0.336, 0.6988]], "relaxed_in": "r²SCAN+rVV10", "starting_structure": "a calculated one from the Alexandria database"}, "ground_state": {"method": "r²SCAN+rVV10", "program": "dft", "energy_above_hull_meV_per_atom": 0, "band_gap_eV": 0.89, "magnetic_order": "antiferromagnetic"}, "notes_on_the_results": {"notes": ["The remaining notes are on the crystal's structure and ground state.", "The ground state's moments on plutonium are the spins alone, without the orbital moments that spin–orbit coupling brings. The real moments on plutonium, and their order, may be quite different, or they may vanish.", "In its magnetic order, a distortion shifts atoms by up to 0.02 Å, which is averaged out in the structure that is given."]}, "run_times": {"this_property": ["HSE06 single point with band energies, 2 runs (48 atoms, 4 k-points, bands at 2 k-points, spin-polarised): 5.6 to 6.7 h each on 32 vCPUs (Intel Xeon).", "PBEsol+U single point (48 atoms, 3 k-points, spin-polarised): 2.9 min on 16 vCPUs (Intel Xeon).", "PBEsol+U search for the lowest filling of the orbitals, with its SCF unconverged (48 atoms, 3 k-points, spin-polarised, light settings): 10 min on 4 vCPUs (Intel Xeon).", "Together these used 395 vCPU-hours."]}}